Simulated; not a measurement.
{"formula": "TaIr1.5Co1.5", "space_group": "Pm-3m", "property": "random alloy", "of": {"alloy": "Ta(Ir1-xCox)3", "x": 0.5}, "method": {"name": "r²SCAN on a special quasirandom cell of 64 atoms, at 0 K and without the entropy of mixing", "program": "The DFT code, and icet 4.0 for the arrangement", "known_error": "We have no test on such alloys, and in our tests on six alloys of two metals, the mixing energy missed the measured or fitted one by 17 meV per atom on average, and by 48 in Cu–Au."}, "notes": ["In our tests on metals, r²SCAN made strong magnets' moments 14% too large on average, and gave moments to many that have no magnetic order, which can also shift a mixing energy.", "Spin–orbit coupling is left out, though it is strong on Ta, and can change or remove the moments, and with them the order and any gap.", "The distances are means over each shared site's 12 nearest atoms.", "The formation energy is relative to bcc Ta, ferromagnetic fcc Co (lower in r²SCAN than its usual form) and fcc Ir.", "Our list of phases has no other structure of this formula, so none was compared.", "r²SCAN puts the magnetic metals Cr, Fe and Co too low in energy beside many of their compounds, so one that has been made can seem unstable, most of all where that element is among its competing phases. In our tests, the formation energies of CoSb, Co₂P, Zr₂Co, HfCo₂, FeGe, FeSi and Cr₃Si lay about 0.1 to 0.2 eV per atom above measured ones, but those of Pt's alloys with Cr or Fe (CrPt₃, FePt, FePt₃ and Fe₃Pt) lay about as far below."], "values": {"mixing_energy_meV_per_atom": 16.8, "interaction_parameter_eV_per_shared_site": 0.09, "formation_energy_eV_per_atom": -0.397, "net_spin_moment_μB_per_atom": 0.33, "mean_sizes_of_spin_moments_in_atomic_spheres_μB": {"Ta": 0.18, "Co": 1.16}, "density_g_per_cm3": 17.04, "volume_Å3_per_atom": 13.59, "volume_above_vegards_law_percent": 2.4, "mean_nearest_neighbour_distances_Å": {"Ta–Ir": 2.7, "Ta–Co": 2.66, "Ir–Ir": 2.71, "Ir–Co": 2.67, "Co–Co": 2.66}}, "structure": {"cell": {"a": 3.788}, "sites": [["Ta", "1a", 0, 0, 0], [{"Ir": 0.5, "Co": 0.5}, "3c", 0, 0.5, 0.5]], "relaxed_in": "r²SCAN", "starting_structure": "one between the relaxed TaIr3 and TaCo3, both begun in the structure of TaIr3, which is a measured one from the Crystallography Open Database"}, "ground_state": {"method": "r²SCAN", "program": "dft", "energy_above_hull_meV_per_atom": 38}, "notes_on_the_results": {"notes": ["Among measured and predicted phases the hull is of TaIr2 (I4_1/amd), Co and TaIr (Cmcm), and lies 21 meV per atom below the end members in this structure, from which the mixing energy is taken.", "The mixing energy takes the end members on their usual meshes, and would be 16.5 meV per atom with them on the cell's own k-points. In our tests on small cells of metals, the k-points left errors of up to 4 meV per atom in the mixing energy.", "The cell's spins were started in the ferromagnetic order that was found for TaCo3. No other start was tried, so a lower state may exist, and a real alloy's spins may be disordered. The mixing energy is taken from each end member's own lowest state, which for TaIr3 has no moments.", "Of its spins, 3 of the 3 on Ta ended against the net moment, and none had turned over.", "The structure is the supercell's average, in TaIr3's symmetry, and the atoms lie up to 0.09 Å from its sites. A learned potential took the relaxation's first steps, and DFT finished it.", "The TaIr on the hull lies 11 meV per atom below a measured form, which is in space group Pmma (COD 1523600)."]}, "run_times": {"this_property": ["r²SCAN single point, 16 runs: from 2 s (4 atoms, 9×9×9 k-mesh, light settings) to 2.8 min (8 atoms, 432 k-points, spin-polarised, light settings) on 4 vCPUs, summing to 9.2 min.", "r²SCAN single point, 2 runs (16 atoms, spin-polarised): 26 s (256 k-points, light settings) and 42 s (1,372 k-points) on 16 vCPUs (AMD EPYC).", "r²SCAN single point (64 atoms, 5×5×5 k-mesh, spin-polarised): 56 min on 32 vCPUs (AMD EPYC).", "r²SCAN relaxation, 3 runs (4 atoms): from 10 s (686 k-points, 5 steps) to 36 s (864 k-points, spin-polarised, 4 steps) on 4 vCPUs, summing to 63 s.", "r²SCAN relaxation, 7 runs (spin-polarised): from 39 s (4 atoms, 4,394 k-points, 5 steps) to 3.7 h (64 atoms, 60 k-points, 5 steps) on 16 vCPUs (AMD EPYC), summing to 3.8 h.", "r²SCAN single point with band energies, 2 runs (4 atoms): 4 s (686 k-points, bands at 140 k-points) and 67 s (5,488 k-points, bands at 176 k-points, spin-polarised) on 4 vCPUs.", "r²SCAN single point with density of states (4 atoms, 2,916 k-points): 6 s on 4 vCPUs (Intel Xeon).", "r²SCAN+SOC single point with density of states (4 atoms, 2,916 k-points): 13 s on 16 vCPUs (Intel Xeon).", "The learned potential PET-OMat, first guess at the structure, which DFT may not use (4 atoms): 6 s on 4 vCPUs (AMD EPYC).", "The learned potential PET-OMat, relaxations of the shaken end members, with the choice of their supercell (64 atoms): 23 s on 4 vCPUs (AMD EPYC).", "icet and the learned potential PET-OMat, search for a special quasirandom structure, and its relaxation to start DFT from (64 atoms): 27 s on 4 vCPUs (AMD EPYC).", "Together these used 92 vCPU-hours.", "Of these, the runs added for a random alloy's supercell used 92 vCPU-hours.", "Its runs, timed or not, include those on its pure end members."]}}